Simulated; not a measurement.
{"formula": "Y5Fe2Ag2", "space_group": "Cmce", "property": "electric field gradients and quadrupole couplings", "method": {"name": "r²SCAN", "program": "dft", "known_error": "In our tests on 74 crystals, none a known magnet or with a U, 83 quadrupole couplings lay typically 10% from the measured ones, but small ones can be far off, and in four salts with nearly degenerate d orbitals Fe's Mössbauer splittings were mostly 1.6 to 3 times too large."}, "notes": ["The gradients are for atoms at rest. Vzz is the tensor's principal value of largest size. A site's number counts its element's sites in the structure's order.", "The gradients are those of the magnetic state, whose order, uneven filling of the orbitals or slight distortion can give a site a gradient or an asymmetry that the structure's symmetry forbids. Where it makes a site's atoms differ, the largest is given.", "The remaining notes are on the crystal's structure and ground state.", "r²SCAN puts the magnetic metals Cr, Fe and Co too low in energy beside many of their compounds, so one that has been made can seem unstable, most of all where that element is among its competing phases.", "r²SCAN can give a metal moments that are too large, or that the real one lacks, and can choose the wrong order."], "caution": "Some of these results are doubtful; see the notes after them.", "values": {"sites": {"Y1": {"Vzz_1e21_V_per_m2": -1.86, "asymmetry": 0.8}, "Y2": {"Vzz_1e21_V_per_m2": -1.28, "asymmetry": 0.71}, "Fe": {"Vzz_1e21_V_per_m2": 2.7, "asymmetry": 0.58}, "Ag": {"Vzz_1e21_V_per_m2": -6.75, "asymmetry": 0.81, "Vzz_axis": "along a"}}}, "structure": {"cell": {"a": 16.328, "b": 7.25, "c": 7.404}, "sites": [["Y", "4a", 0, 0, 0], ["Y", "16g", 0.1325, 0.1828, 0.317], ["Fe", "8f", 0, 0.1044, 0.6097], ["Ag", "8d", 0.2194, 0, 0]], "relaxed_in": "r²SCAN", "starting_structure": "a calculated one from the Alexandria database"}, "ground_state": {"method": "r²SCAN", "program": "dft", "energy_above_hull_meV_per_atom": 109, "magnetic_order": "antiferromagnetic"}, "notes_on_the_results": {"notes": ["By Löwdin's projections, Ag's d orbitals hold 9.75 electrons, and dxy + dx²−y² − (dxz + dyz)/2 − dz² is +0.01, with z along the axis of Vzz. These counts move charge from anions to cations, so they compare only between sites with like neighbours, and to about 0.03 electron. A positive imbalance makes Vzz more positive, but uneven p orbitals, which aren't counted, often outweigh it.", "At Y1, Y2 and Fe, a coarser mesh of k-points may change the gradient by up to a quarter, or by 0.04 × 10²¹ V/m² where it is small.", "Where the asymmetry is near 1, Vzz's sign and axis say little."]}, "run_times": {"this_property": ["r²SCAN single point with electric field gradients, 2 runs (36 atoms, spin-polarised): 1.9 min (64 k-points) and 4.0 min (144 k-points) on 16 vCPUs (Intel Xeon).", "r²SCAN single point (36 atoms, 100 k-points, spin-polarised): 5.1 min on 16 vCPUs (Intel Xeon).", "Together these used 2.9 vCPU-hours."]}}